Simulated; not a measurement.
{"formula": "Cu5In", "space_group": "Cmmm", "property": "plasma frequency and Fermi velocity", "method": {"name": "r²SCAN", "program": "The DFT code and BoltzTraP2 26.3.1", "known_error": "In our tests on 28 metals, its plasma frequencies missed the measured ones by 13% in the median and were mostly too high, most of all in the magnets Fe and FeSn, at 1.7 and 2.6 times the measured."}, "notes": ["BoltzTraP2 interpolated the bands from 1060 irreducible k-points. The sums over the Fermi surface are at 300 K, without spin–orbit coupling. The plasma frequency is Drude's, unscreened. All electrons are taken to have one mean free path λ, which isn't calculated. Correlations that make electrons heavier are left out."], "caution": "The crystal's structure or ground state is in some doubt; see the notes after the results.", "structure": {"cell": {"a": 3.812, "b": 10.857, "c": 3.78}, "sites": [["Cu", "2a", 0, 0, 0], ["Cu", "4i", 0, 0.3248, 0], ["Cu", "4j", 0, 0.1737, 0.5], ["In", "2c", 0.5, 0, 0.5]], "relaxed_in": "r²SCAN", "starting_structure": "a calculated one from the Alexandria database"}, "values": {"plasma_frequency_eV": 8.53, "rms_fermi_velocity_1e5_m_per_s": 11.1, "resistivity_times_mean_free_path_1e-16_ohm_m2": 7.71, "lowest_plasma_frequency_eV": 8.43, "highest_plasma_frequency_eV": 8.6, "resistivity_times_mean_free_path_along_best_axis_1e-16_ohm_m2": 7.56, "resistivity_times_mean_free_path_along_worst_axis_1e-16_ohm_m2": 7.86}, "ground_state": {"method": "r²SCAN", "program": "dft", "energy_above_hull_meV_per_atom": 41, "magnetic_order": "none"}, "notes_on_the_results": {"notes": ["The plasma frequency is 8.60 eV along c, 8.57 along b and 8.43 along a, with a root mean square of 8.53. On their own k-mesh, these sums have 0.30 states per eV and atom at the Fermi level.", "The resistivity times λ is 7.56 × 10⁻¹⁶ Ω m² along c, 7.73 along a and 7.86 along b, with a harmonic mean of 7.71.", "The remaining notes are on the crystal's structure and ground state.", "Another structure of this formula, one from Alexandria in space group P-62m, lies 7 meV per atom below the crystal."]}, "run_times": {"this_property": ["r²SCAN single point with band energies, 3 runs (6 atoms, 560 k-points): from 22 s (bands at 161 k-points) to 25 s (bands at 320 k-points) on 4 vCPUs, summing to 69 s.", "r²SCAN single point with band energies, 2 runs (6 atoms, 560 k-points): 15 s (bands at 436 k-points) and 17 s (bands at 1,060 k-points) on 16 vCPUs (Intel Xeon).", "BoltzTraP2, band interpolation and Boltzmann transport, 3 runs (6 atoms, 4 bands): from 11 s (436 irreducible k-points) to 16 s (161 irreducible k-points) on 4 vCPUs (Intel Xeon), summing to 39 s.", "Together these used 16 vCPU-minutes."]}}